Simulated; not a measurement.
{"formula": "CaIrBr6", "space_group": "C2/m", "property": "refractive index and optical absorption", "method": {"name": "r²SCAN+rVV10 by independent particles, moved to HSE06's gap, without excitons, local fields, phonons or spin–orbit coupling", "program": "dft", "known_error": "Our tests don't cover a spectrum that fails its checks."}, "notes": ["The remaining notes are on the crystal's structure and ground state.", "The ground state's two gaps alone don't show whether spin–orbit coupling has inverted the bands.", "Without a U, the gap in r²SCAN+rVV10 of a compound with moments on an open d shell can be several times too narrow.", "The magnetic orders were compared without spin–orbit coupling, which is strong on Ir, and can change which is lowest.", "r²SCAN+rVV10 can choose the wrong magnetic order, or give one to a crystal that really has none."], "caution": "Some of these results are doubtful; see the notes after them.", "values": {"refractive_index_at_589_nm": null, "onset_of_direct_absorption_at_1_per_μm_eV": null}, "structure": {"cell": {"a": 8.134, "b": 10.172, "c": 6.939, "beta": 112.14}, "sites": [["Ca", "2a", 0, 0, 0], ["Ir", "2c", 0, 0, 0.5], ["Br", "4i", 0.2705, 0, 0.4231], ["Br", "8j", 0.1321, 0.1746, 0.7681]], "relaxed_in": "r²SCAN+rVV10", "starting_structure": "a calculated one from the Alexandria database"}, "ground_state": {"method": "r²SCAN+rVV10", "program": "dft", "energy_above_hull_meV_per_atom": 96, "magnetic_order": "ferromagnetic", "kind_of_order_is_decided_in_this_method": false}, "notes_on_the_results": {"notes": ["The unshifted direct gap is under 0.15 eV. The dipoles grow as one over that gap, and a shift doesn't shrink them, so the absorption near the edge can be far too high. So none of the figures in these notes is given as a value.", "Optical spectrum by independent particles, in the DFT code with r²SCAN+rVV10, without excitons, local fields, phonons or spin–orbit coupling. Every transition is moved up by 1.01 eV, which makes the least direct gap 1.14 eV, as in HSE06. The band gap in HSE06 is 1.10 eV, and without phonons nothing is absorbed between the two.", "The transition across r²SCAN+rVV10's least direct gap, at Γ, is forbidden or nearly so: its Kane energy 2|p|²/m is under 0.01 eV. The first one at that point whose mean Kane energy is 1 eV or more lies 2.44 eV higher.", "Averaged over polarisations, absorption reaches 1 per μm (10⁴ cm⁻¹) at 1.18 eV, which is 0.08 eV above the band gap of 1.10 eV, and 10 per μm at 1.33 eV. At 589 nm (2.10 eV) it is 14 per μm.", "Some polarisation reaches 1 per μm at 1.16 eV, and at 1.27 eV all of them do, a spread of 0.11 eV. The first polarisation lies along b and the last perpendicular to the ab plane, 90° apart.", "Up to 8 eV, the mean ε₂, smoothed by 0.1 eV, has peaks of 7.7 at 1.4 eV, 5.1 at 4.2 eV and 3.2 at 6.6 eV.", "With the ions held, the mean permittivity is 5.83 in the static limit, for a long-wave index of 2.41 and a birefringence of 0.408. At 589 nm the mean refractive index is 1.93 (1.73 at 4° from a, 1.92 along b and 2.28 nearly perpendicular to the ab plane), with a birefringence of 0.557. That photon's energy lies above the direct gap, so the index there is the real part of a complex one, and can change fast with the wavelength. The mean index doesn't rise from 656 nm to 486, where it is 2.01 and 1.77, so it has no Abbe number.", "Sunlight (AM1.5G) offers 44.3 mA/cm² above the band gap of 1.10 eV, of which a film 500 nm thick on a mirror, with no reflection at its front, absorbs 41.1. With only the radiative loss of a perfect absorber with that gap, the film's efficiency would be 30.4%.", "The shift exceeds the gap that it corrects, so the strength of the absorption near the edge is uncertain. In a magnet one shift for all transitions is crude, and those within an ion's own shell, which colour many such crystals, are missing. Local fields would lower the index and the absorption most for light polarised perpendicular to its chains. If p, d or f levels of Ir form a band edge, spin–orbit coupling mixes them, which can brighten a weak or forbidden transition, though not one that parity forbids, and can shrink the spread between polarisations.", "The remaining notes are on the crystal's structure and ground state.", "The magnetic order is undecided, since the lowest states are too close to rank with confidence."]}, "run_times": {"this_property": ["HSE06 single point with band energies (8 atoms, 36 k-points, bands at 5 k-points, spin-polarised): 81 s on 16 vCPUs (Intel Xeon).", "r²SCAN+rVV10 single point with independent-particle optics (8 atoms, 200 k-points, 100-point k-mesh for the optics, 92 bands, k·p interpolation between the k-points, spin-polarised): 44 s on 16 vCPUs (Intel Xeon).", "r²SCAN+rVV10 single point with independent-particle optics (8 atoms, 200 k-points, 1 k-point for the optics, 22 empty bands, spin-polarised): 29 s on 16 vCPUs (Intel Xeon).", "Together these used 41 vCPU-minutes."]}}